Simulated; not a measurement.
{"formula": "RbCoAlCl6", "space_group": "C2", "property": "band gap", "method": {"name": "HSE06, without phonons or spin–orbit coupling", "program": "dft", "known_error": "In our tests on 44 magnetic insulators of 3d metals, HSE06 missed the measured gap, mostly an edge of absorption, by 0.7 eV on average, and was usually too wide."}, "notes": ["Whether the gap is direct is judged in the zone of the magnetic cell, which is twice as large as the crystal's primitive cell and folds its bands.", "Excitations within a partly filled d shell can absorb light far below this gap.", "The remaining notes are on the crystal's structure and ground state.", "The crystal's structure is within 0.1 Å of space group P312.", "r²SCAN+U+rVV10 can choose the wrong magnetic order, or give one to a crystal that really has none.", "With a U, an order of the d orbitals can distort a crystal far more than it really does."], "caution": "The crystal's structure or ground state is in some doubt; see the notes after the results.", "values": {"band_gap_eV": 4.36, "gap_type": "indirect", "least_direct_gap_eV": 4.43, "sizes_of_the_largest_moments_within_atomic_spheres_μB": {"Co": 2.68}}, "structure": {"cell": {"a": 6.174, "b": 10.731, "c": 7.292, "beta": 90.06}, "sites": [["Rb", "2a", 0, 0, 0], ["Co", "2b", 0, 0.667, 0.5], ["Al", "2b", 0, 0.334, 0.5], ["Cl", "4c", 0.1292, 0.4937, 0.6869], ["Cl", "4c", 0.172, 0.187, 0.6852], ["Cl", "4c", 0.1919, 0.8211, 0.6836]], "relaxed_in": "r²SCAN+U+rVV10 (U = 2.3 eV on Co)", "starting_structure": "a calculated one from the Alexandria database"}, "ground_state": {"method": "r²SCAN+U+rVV10", "program": "dft", "energy_above_hull_meV_per_atom": 60, "band_gap_eV": 3.3, "magnetic_order": "antiferromagnetic", "kind_of_order_is_decided_in_this_method": false}, "notes_on_the_results": {"notes": ["The remaining notes are on the crystal's structure and ground state.", "The crystal's relaxation began in space group P312 with 9 atoms in the primitive cell, and didn't keep that symmetry.", "The magnetic order is undecided, since the lowest states are too close to rank with confidence."]}, "run_times": {"this_property": ["HSE06 single point with band energies (18 atoms, 12 k-points, bands at 6 k-points, spin-polarised): 2.6 min on 16 vCPUs (Intel Xeon)."]}}